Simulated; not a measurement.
{"series": "W(CH3)6* + H* → W(CH3)5* + CH4*, on the clean faces of conductors", "what_changes": "the face", "about": "These values are gathered from the members' own records, and the series may have further members that aren't given here. A pair of members is compared in the methods that have both. The methods disagree on it if two put it in opposite orders, each by more than any stated margin, and it's otherwise too close to tell if one is within that margin. Signs are counted likewise. A percentage is null where the mean size is within the margin. Agreement between methods doesn't show that they're right.", "quantities": [{"quantity": "the reaction's energy, in eV", "methods_and_checks": ["Plane-wave PAW DFT. rev-vdW-DF2 made the structures and vibrations, from starts that learned potentials proposed, and r²SCAN+rVV10, optB88-vdW and RPBE are single points on those structures. optB88-vdW is close kin to rev-vdW-DF2, so their agreement shows little, and RPBE has no dispersion, so it binds large fragments too weakly. A star marks what is adsorbed. Each fragment is alone in its cell on a clean face, where a film that grows is crowded and rough. Energies are electronic, with no zero-point energy unless they say so. Against 9 binding energies of H, O and small molecules on Ru, Rh and Ir, derived from measurements, the mean absolute error was 0.33 eV (29% of the mean size) in rev-vdW-DF2, 0.49 (43%) in r²SCAN+rVV10, 0.33 (29%) in optB88-vdW and 0.29 (25%) in RPBE. In rev-vdW-DF2, all of them were too strong. RPBE's error is mostly that of NH₃ and two alkanes, which it binds too weakly or not at all. In rev-vdW-DF2, 7 differences between them of over 0.2 eV (0.61 on average) were 25% off, and 100% had the right sign. So rev-vdW-DF2 missed our pass mark (0.2 eV and 25%, with differences under 50% off and 85% right in sign). Trends between faces are barely tested. No measured case had a halogen, a precursor or a large ligand, or was on Mo or a compound. In all 26 whole reactions that were checked against tabulated enthalpies (of metal halides, carbonyls and RuO₄), all four methods put the way from the gaseous precursor to the film too far uphill, by a mean 1.6 to 1.9 eV a molecule (47% to 57% of the mean size). Their spread doesn't show this error, and how it's shared among the steps is unknown."], "members": [{"member": "W(110)", "note": "W(CH3)6* is taken as it lands from the gas, with no full bond from its W to the slab. A form with one may be much lower, and may be the one in which it lands on another face.", "rev-vdW-DF2": -3.4, "r²SCAN+rVV10": -3.56, "optB88-vdW": -3.08, "RPBE": -2.66}, {"member": "tetragonal WSi₂(112)", "note": "W(CH3)6* is taken as it lands from the gas, with no full bond from its W to the slab. A form with one may be much lower, and may be the one in which it lands on another face.", "rev-vdW-DF2": -1.17, "r²SCAN+rVV10": -1.18, "optB88-vdW": -0.91, "RPBE": -0.55}], "agreement": {"margin": 0.05, "all methods but RPBE": {"on_each_member's_sign": {"agree": 2, "disagree": 0}, "on_each_pair's_order": {"agree": 1, "disagree": 0}}, "all methods": {"on_each_member's_sign": {"agree": 2, "disagree": 0}, "on_each_pair's_order": {"agree": 1, "disagree": 0}}, "r²SCAN+rVV10 against rev-vdW-DF2": {"on_each_member's_sign": {"agree": 2, "disagree": 0}, "on_each_pair's_order": {"agree": 1, "disagree": 0}, "mean_difference": -0.085, "mean_absolute_difference_as_percent_of_the_mean_size": 3.7, "mean_absolute_difference_in_changes_between_members_as_percent_of_their_mean_size": 6.7}, "optB88-vdW against rev-vdW-DF2": {"on_each_member's_sign": {"agree": 2, "disagree": 0}, "on_each_pair's_order": {"agree": 1, "disagree": 0}, "mean_difference": 0.29, "mean_absolute_difference_as_percent_of_the_mean_size": 12.7, "mean_absolute_difference_in_changes_between_members_as_percent_of_their_mean_size": 2.7}, "RPBE against rev-vdW-DF2": {"on_each_member's_sign": {"agree": 2, "disagree": 0}, "on_each_pair's_order": {"agree": 1, "disagree": 0}, "mean_difference": 0.68, "mean_absolute_difference_as_percent_of_the_mean_size": 29.8, "mean_absolute_difference_in_changes_between_members_as_percent_of_their_mean_size": 5.4}}}, {"quantity": "the barrier, as the rise from the reactants to the highest of them, the top and the products, in eV", "methods_and_checks": ["Plane-wave PAW DFT. rev-vdW-DF2 made the structures and vibrations, from starts that learned potentials proposed, and r²SCAN+rVV10, optB88-vdW and RPBE are single points on those structures. optB88-vdW is close kin to rev-vdW-DF2, so their agreement shows little, and RPBE has no dispersion, so it binds large fragments too weakly. A star marks what is adsorbed. Each fragment is alone in its cell on a clean face, where a film that grows is crowded and rough. Energies are electronic, with no zero-point energy unless they say so. Against 15 barriers of small molecules on Ru, Rh, Ir and NiAl, derived from measurements (three are those of functionals that match molecular beams, one of them RPBE), the mean absolute error was 0.41 eV (46% of the mean size) in rev-vdW-DF2, 0.50 (55%) in r²SCAN+rVV10, 0.35 (39%) in optB88-vdW and 0.16 (18%) in RPBE. On average rev-vdW-DF2 put the 7 from the gas 0.56 eV (77%) too low, the 5 splittings on the surface 0.29 eV (31%) too low and the 3 recombinations 0.28 eV (22%) too high. In rev-vdW-DF2, 29 differences between them of over 0.2 eV (0.87 on average) were 58% off, and 86% had the right sign. So rev-vdW-DF2 missed our pass mark (0.2 eV and 25%, with differences under 50% off and 85% right in sign). RPBE met it. Trends between faces are barely tested. No measured case had a halogen, a precursor or a large ligand, or was on Mo or a silicide. In all 26 whole reactions that were checked against tabulated enthalpies (of metal halides, carbonyls and RuO₄), all four methods put the way from the gaseous precursor to the film too far uphill, by a mean 1.6 to 1.9 eV a molecule (47% to 57% of the mean size). Their spread doesn't show this error, and how it's shared among the steps is unknown."], "members": [{"member": "W(110)", "note": "On the lowest proposed path DFT couldn't converge this step's saddle, so the barrier is only an estimate, which may be too high or too low. Further bonds part past its top. W(CH3)6* is taken as it lands from the gas, with no full bond from its W to the slab. A form with one may be much lower, and may be the one in which it lands on another face. ", "r²SCAN+rVV10": 0.31, "optB88-vdW": 0.32, "RPBE": 0.39}, {"member": "tetragonal WSi₂(112)", "note": "W(CH3)6* is taken as it lands from the gas, with no full bond from its W to the slab. A form with one may be much lower, and may be the one in which it lands on another face.", "rev-vdW-DF2": 0.93, "r²SCAN+rVV10": 1.07, "optB88-vdW": 1.0, "RPBE": 1.3}]}]}